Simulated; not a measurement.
{"formula": "Ti4IrZn", "space_group": "C2/m", "property": "optical response and colour of a metal", "method": {"name": "r²SCAN", "program": "dft", "known_error": "In our tests on 21 metals, its reflectance near 633 nm missed the measured one by 4 percentage points in the median, but by 19 to 28 in copper, TiN and AuAl₂, and in an earlier test by 38 in VN."}, "notes": ["The spectrum is that of independent particles, without local fields or spin–orbit coupling. The free electrons' damping isn't calculated, but taken as 0.1 eV. The transitions between bands are smeared by 0.1 eV, and their lifetimes, which would smooth peaks and dips, are left out.", "A reflectance is a flat surface's at normal incidence, and the colour is that of its mirror reflection in daylight. They and ε are means over polarisations. The film is free-standing and has that mean ε, and the sunlight is AM1.5G. The sphere is far smaller than the wavelength, and a value for a range is a mean over photon energy. The dip is the lowest clear local minimum from 390 to 750 nm, and its place is only rough.", "The lowest plasmon is taken as the first energy at which ε₁ rises through zero with an ε₂ under 2, or under 5 if that zero is sharp. The strongest peak of energy loss can lie far higher. Over 8 eV ε₁ often grazes zero, so the plasmon can be many eV wide, and another zero could have counted. Its energy hasn't been tested against measurement."], "structure": {"cell": {"a": 10.416, "b": 3.064, "c": 6.164, "beta": 107.33}, "sites": [["Ti", "4i", 0.3382, 0, 0.1655], ["Ti", "4i", 0.339, 0, 0.6738], ["Ir", "2a", 0, 0, 0], ["Zn", "2c", 0, 0, 0.5]], "relaxed_in": "r²SCAN", "starting_structure": "a calculated one from the Alexandria database"}, "values": {"unscreened_plasma_energy_of_free_electrons_eV": 2.82, "least_unscreened_plasma_energy_over_polarisations_eV": 2.05, "polarisation_of_plasmon_and_onset": "in the direction in which the crystal conducts best", "lowest_plasmon_eV": 15.74, "interband_onset_eV": null, "reflectance_percent": {"450 nm": 51, "550 nm": 60, "633 nm": 60, "650 nm": 60}, "permittivity_at_633_nm": {"ε1": 0.5, "ε2": 30}, "dip_in_reflectance": {"wavelength_nm": 400, "reflectance_percent": 47}, "interband_ε2": {"0.5 eV": 44, "0.75 eV": 42, "1 eV": 42, "1.25 eV": 37, "1.5 eV": 34, "2 eV": 30, "3 eV": 14, "5 eV": 9.8}, "colour_CIELAB": {"L*": 82, "a*": -2, "b*": 7, "C*": 8}, "sunlight_absorbed_by_an_opaque_piece_percent": 41, "daylight_through_a_10_nm_film_percent": 17, "width_of_hyperbolic_range_eV": 0.0, "absorption_of_a_small_sphere_in_water_um2_per_um3": {"400 to 700 nm": 13, "700 to 1350 nm": 3.6}, "mean_interband_ε2_from_800_to_2500_nm": 39}, "ground_state": {"method": "r²SCAN", "program": "dft", "energy_above_hull_meV_per_atom": 31, "magnetic_order": "none"}, "notes_on_the_results": {"notes": ["The free electrons' plasma energy is 2.82 eV (3.6 along b, 2.7 at 10° from c and 2.0 nearly perpendicular to the bc plane). The plasmon is given for light polarised in the direction in which the crystal conducts best. That polarisation's ε₁ first rises through zero at 0.68 eV, but with an ε₂ of 47 that is too damped to count as a plasmon. The lowest zero that is sharp, or has little loss, is the plasmon at 15.74 eV.", "Up to 8 eV, the mean ε₂ of the transitions between bands has a local peak of 18 at 3.7 eV. For light polarised in the direction in which the crystal conducts best, the ε₂ of the transitions between bands is already over 1 at 0.3 eV, the lowest energy that is looked at, so no onset is given. A clear window, in which it stays under 1 just above the plasmon, is looked for only where the plasmon lies under 5 eV.", "At 633 nm, by axis, ε is −7.0 + 32i at 8° from c, 4.2 + 27i nearly perpendicular to the bc plane and 4.3 + 32i along b. Depending on the polarisation, the reflectance runs from 56 to 65%, a contrast of 9 points.", "The absorption of a small sphere of it in water has no strong, clear peak between 0.5 and 5 eV, but rises to 55 μm² per μm³ by 5 eV. The sphere's plasmon needs ε₁ near −3.5 and a small ε₂.", "From 1.68 eV to 2.29 eV, ε₁ is negative for one polarisation and positive for another, and that is the widest of several such stretches. But to count as hyperbolic it has to be larger in size than ε₂ in both, and no such range is 0.05 eV wide. Within that stretch it comes nearest at 1.88 eV, where ε is −6.2 + 35i at 12° from c and 6.2 + 33i along b."]}, "run_times": {"this_property": ["r²SCAN single point with independent-particle optics (6 atoms, 756 k-points, 94 bands, k·p interpolation between the k-points): 2.1 min on 4 vCPUs (Intel Xeon)."]}}